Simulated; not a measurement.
{"series": "A molecule parts over two of the surface's atoms (the etchant: HBr; the proton's relay: none; the surface: bare hexagonal La₂O₃(0001); the atoms to which its halves are drawn: La and O; the earlier steps' gas: HBr)", "what_changes": "the number of earlier steps on that atom", "about": "These values are gathered from the members' own records, and the series may have further members that aren't given here. A pair of members is compared in the methods that have both. The methods disagree on it if two put it in opposite orders, each by more than any stated margin, and it's otherwise too close to tell if one is within that margin. Signs are counted likewise. A percentage is null where the mean size is within the margin. Agreement between methods doesn't show that they're right.", "quantities": [{"quantity": "the reaction energy, in eV", "methods_and_checks": ["Plane-wave PAW DFT on slabs in VASP 6.6.1, with no zero-point terms. A learned potential proposed the structures, r²SCAN+rVV10 converged them, and any other method is a single point on those. This sort of step hasn't been checked against measurements. Where 17 saddles from the same search were set against experiments, mostly for small molecules on silicon and metals, r²SCAN+rVV10's energy from the gas was off by 0.38 eV on average (70% of their mean size), and too low in 16. These checks, and any counts of repeated searches, are from calculations in our DFT code, another code. The quickest 26 of 28 steps that were searched afresh in both codes had the same sort of outcome, though in one a search found only a part of the path. Their r²SCAN+rVV10 barriers and other energies differed by a mean 0.018 eV (under 2%), and by at most 0.05 eV but for two reaction energies (0.13 and 0.28 eV), whose searches probably found different products. The other 2 weren't compared. RPBE has no dispersion term, so can put a state that dispersion binds, as it does a large adsorbed molecule, far too high. The methods' agreement is therefore also counted without it."], "members": [{"member": "1", "note": "Its own record lists a doubt. It's to the lowest product found, which is at another bond or site than the path. The lowest product also has La55–O82, La59–O86, La63–O90, La79–Br91 and La81–Br91 formed, and La57–O84, O64–La79 and La75–Br91 parted, which its energy includes. ", "r²SCAN+rVV10": -2.23, "HSE06-D3(BJ)": -2.46, "rev-vdW-DF2": -1.96, "RPBE": -1.24}, {"member": "2", "note": "Its own record lists a doubt. In its path's product the new halogen also bridges to a second cation, La74. Its path ends as *LaBr₂–Br + H (on 1 O), where Br95 is shared with La74.", "r²SCAN+rVV10": -2.27, "HSE06-D3(BJ)": -2.44, "rev-vdW-DF2": -2.03, "RPBE": -1.39}], "agreement": {"margin": 0.03, "all methods but RPBE": {"on_each_member's_sign": {"agree": 2, "disagree": 0}, "on_each_pair's_order": {"agree": 0, "disagree": 0, "too_close_to_tell": 1}}, "all methods": {"on_each_member's_sign": {"agree": 2, "disagree": 0}, "on_each_pair's_order": {"agree": 0, "disagree": 0, "too_close_to_tell": 1}}, "HSE06-D3(BJ) against r²SCAN+rVV10": {"on_each_member's_sign": {"agree": 2, "disagree": 0}, "on_each_pair's_order": {"agree": 0, "disagree": 0, "too_close_to_tell": 1}, "mean_difference": -0.2, "mean_absolute_difference_as_percent_of_the_mean_size": 8.9, "mean_absolute_difference_in_changes_between_members_as_percent_of_their_mean_size": 150.0}, "rev-vdW-DF2 against r²SCAN+rVV10": {"on_each_member's_sign": {"agree": 2, "disagree": 0}, "on_each_pair's_order": {"agree": 1, "disagree": 0}, "mean_difference": 0.255, "mean_absolute_difference_as_percent_of_the_mean_size": 11.3, "mean_absolute_difference_in_changes_between_members_as_percent_of_their_mean_size": 75.0}, "RPBE against r²SCAN+rVV10": {"on_each_member's_sign": {"agree": 2, "disagree": 0}, "on_each_pair's_order": {"agree": 1, "disagree": 0}, "mean_difference": 0.935, "mean_absolute_difference_as_percent_of_the_mean_size": 41.6, "mean_absolute_difference_in_changes_between_members_as_percent_of_their_mean_size": 275.0}}}]}